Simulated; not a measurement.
{"material": "amorphous SiO₂/largely crystalline HfO₂ with an oxide layer of 75% Dy and 25% Sr", "family": "dipole layers between amorphous silica and largely crystalline hafnia", "design": {"dopant": "Dy", "codopant": "Sr", "share": 25}, "added_cations_1e14_per_cm2": {"Dy": 5.44, "Sr": 1.81}, "method": "Learned potentials made this structure. NEP89 quenched the two films, and PET-MAD relaxed them, and then, with every mass set to 25 u, melted the middle of the stack at 5000 K, held it at 3200 K for 4.5 ps, cooled it to 1400 K in 9 ps and then to 100 K, and relaxed it. r²SCAN in our DFT code at 500 eV (PAW, Γ point, dipole correction) then relaxed it for up to 12 steps, towards 0.12 eV/Å. Atoms tagged 0 stayed where the potentials put them, and those tagged 2 moved as one body. The undoped stacks' and crystalline oxides' values were calculated beforehand in our DFT code, with the same PAW files. A threshold shift is the vacuum step of a blank, which is the same stack with a layer of HfO₂, less this stack's. The learned potential is poor for open 4f shells, so it melted Y in place of Dy, and only the DFT relaxation tells the two apart. There Dy is trivalent, with its 4f electrons held in the core, so their levels are left out of the gap.", "check_against_measurements": "This method missed its check: for six elements, differences between mean shifts were 0.32 V off, where 0.25 was allowed and predicting no change gives 0.44. That supports a large change's direction, and not its size. The other quantities are unchecked. Measured with Dy alone, in other stacks: about −0.25 V from a 1 nm cap, of which an unknown share reached the interface (Van Elshocht et al., Journal of Vacuum Science and Technology B 27, 209, 2009). Measured with Sr alone, in other stacks: the most negative of five caps of unknown dose (Kirsch et al., Applied Physics Letters, 2008), whose shifts were 0.25 to 0.6 V in size (Sivasubramani et al., VLSI Symposium 2007).", "limits": "There is no silicon channel, gate metal or fixed charge, and the layer was put at the interface by hand. The potentials have no explicit long-range electrostatics. PET-MAD's energies favour large dipoles more than r²SCAN's do, so it probably exaggerates differences between layers. The slab's free faces can set its gap. The melt's height is fixed by an assumed volume for each oxide, which the added thickness mostly repeats.", "note": "This is one small glass. Its step scatters from glass to glass by 0.6 to 1.2 V, depending on the layer, so only the mean of many is a prediction. A state's shares are as our DFT code divides it among the atoms, and another division would give other shares.", "caution": "Some of these results are doubtful; see the notes after them.", "zero_of_the_shifts": "The blank only adds HfO₂ to HfO₂, which should shift nothing, yet its vacuum step lies 0.26 ± 0.05 V from that of the stack with no layer, for an unknown cause. So the zero of these shifts is unsure by about that much, and those from the blank were mostly more negative than the measured ones.", "threshold_shift_of_all_cells_V": {"mean": -0.654, "standard_error": 0.077, "cells": 128, "mean_from_the_stack_with_no_layer": -0.39}, "r2SCAN": {"vacuum_step_hafnia_less_silica_eV": 0.332, "slab_gap_eV": 3.588, "highest_filled_state_shares": {"Si": 0.0, "O": 0.96, "Hf": 0.04, "Sr": 0.0, "Dy": 0.0}, "lowest_empty_state_shares": {"Si": 0.14, "O": 0.65, "Hf": 0.03, "Sr": 0.16, "Dy": 0.02}, "threshold_shift_V": -1.751, "largest_force_left_eV_per_angstrom": 0.117, "dopants": {"Dy": {"effective_coordination_number": 5.51, "oxygen_bond_angstrom": 2.281, "share_of_its_oxygens_on_Si": 0.21, "share_of_its_oxygens_on_Hf": 0.88}, "Sr": {"effective_coordination_number": 4.28, "oxygen_bond_angstrom": 2.493, "share_of_its_oxygens_on_Si": 0.9, "share_of_its_oxygens_on_Hf": 0.4}}, "Si_O_Si_bridges": 41, "oxygens_on_one_Si": 14, "O_O_bonds": 0}, "structure_from_the_learned_potentials": {"cell_angstrom": [10.5, 10.5, 29.0], "elements": "Si O O Si Si Si Si O O Si Si O Si O O O O O O Si O O Si O O O O Si O Si O Si O O O O O O Si O O O Si O Si O Si Si O Si O Si Si O O Si O O O O O O O Si O Si O O O O O O O O O Hf Hf Hf O O O Hf O Hf O Hf O Hf Hf Hf O O O Hf O O Hf Hf O O Hf Hf O O O Hf O O Hf O O Hf O O O O O Hf Hf O O Hf O O Hf O O Hf Hf O O O O O O O O O O O Hf O O O O O O O Sr O Dy Dy O O Dy O Dy Sr O Dy O O Dy", "tags": "0001100000110101011101100110010111110111010011111000110111100100101010101212122222122221221121121121212111221112112121221122122221112112112111221111111111111111111", "positions_angstrom": [[0.76, 0.581, 5.831], [4.452, 4.374, 7.996], [8.65, 3.185, 6.72], [2.42, 9.054, 14.539], [10.046, 4.452, 10.438], [4.683, 7.5, 6.53], [5.706, 1.906, 5.923], [0.191, 9.733, 6.537], [2.17, 0.05, 5.178], [8.631, 1.666, 6.13], [6.892, 7.119, 10.771], [6.17, 5.86, 11.411], [9.533, 9.768, 7.68], [2.249, 5.058, 12.666], [4.379, 6.017, 5.917], [0.861, 3.63, 10.889], [1.183, 1.844, 6.756], [3.536, 7.494, 10.598], [10.359, 6.008, 10.661], [7.774, 0.318, 13.203], [5.341, 3.475, 5.658], [5.724, 10.289, 9.407], [8.576, 3.139, 12.757], [3.704, 10.429, 7.433], [3.813, 7.754, 7.886], [5.985, 8.421, 11.216], [2.352, 5.911, 8.819], [9.352, 4.511, 7.323], [2.787, 3.875, 6.02], [2.298, 3.87, 11.608], [4.206, 8.718, 5.54], [9.883, 3.251, 15.278], [10.124, 10.014, 9.171], [8.769, 3.793, 11.252], [8.406, 2.83, 15.887], [6.778, 0.326, 11.868], [7.197, 1.58, 5.38], [8.342, 7.504, 11.358], [3.111, 4.517, 8.958], [7.03, 3.442, 13.115], [8.646, 0.603, 7.373], [9.692, 3.803, 13.715], [1.56, 3.396, 6.967], [2.054, 3.38, 8.512], [2.89, 7.437, 9.181], [2.072, 7.724, 13.687], [9.91, 7.223, 11.616], [3.091, 0.951, 10.998], [1.642, 8.476, 9.031], [7.62, 7.162, 7.679], [9.89, 1.242, 5.137], [4.726, 0.668, 8.463], [5.685, 9.983, 11.02], [2.758, 2.276, 12.006], [8.622, 8.436, 7.676], [0.845, 9.419, 10.058], [7.081, 6.864, 9.173], [3.862, 1.502, 9.623], [3.963, 8.754, 15.13], [9.582, 4.357, 8.92], [0.354, 4.46, 6.688], [0.266, 8.55, 11.295], [4.675, 0.869, 5.203], [4.265, 4.461, 6.372], [1.745, 0.157, 10.641], [3.661, 10.243, 5.808], [3.521, 4.214, 10.514], [8.454, 5.859, 7.094], [3.644, 6.548, 18.537], [5.608, 1.663, 7.54], [8.8, 1.536, 12.8], [6.298, 7.531, 6.792], [0.075, 5.068, 20.295], [6.516, 1.494, 23.86], [6.669, 7.53, 14.414], [5.078, 1.493, 22.335], [8.683, 7.756, 14.47], [10.334, 4.988, 22.33], [6.191, 10.242, 22.048], [8.961, 4.987, 23.799], [3.665, 6.748, 21.855], [10.328, 1.492, 22.332], [2.224, 4.43, 18.935], [5.076, 8.494, 22.34], [3.663, 10.246, 21.852], [7.664, 10.241, 23.432], [8.923, 3.233, 21.847], [3.984, 3.186, 19.608], [7.666, 6.74, 23.433], [7.667, 3.238, 23.43], [2.207, 3.997, 14.942], [4.011, 9.928, 17.832], [3.705, 8.498, 23.812], [1.244, 5.908, 14.476], [7.115, 5.865, 18.111], [8.916, 6.743, 21.848], [5.658, 10.359, 19.038], [9.431, 10.19, 19.821], [1.264, 8.493, 23.86], [8.713, 8.903, 16.206], [2.414, 6.743, 23.437], [0.604, 3.282, 19.635], [6.2, 3.241, 22.039], [10.294, 1.436, 20.198], [10.248, 6.657, 18.086], [0.055, 8.371, 17.054], [0.95, 3.24, 22.04], [6.522, 4.989, 23.86], [2.334, 1.992, 14.607], [0.004, 7.279, 15.41], [2.433, 0.02, 13.874], [2.416, 3.24, 23.434], [7.686, 10.237, 18.928], [9.729, 3.492, 18.252], [0.943, 6.742, 22.046], [5.45, 8.514, 20.033], [0.941, 10.244, 22.046], [9.069, 5.215, 17.5], [2.412, 10.244, 23.436], [8.957, 8.493, 23.803], [5.204, 5.034, 15.575], [6.367, 6.516, 16.085], [3.707, 1.493, 23.809], [3.672, 3.239, 21.851], [5.536, 6.647, 19.255], [6.192, 6.744, 22.049], [1.27, 4.99, 23.86], [10.328, 8.493, 22.332], [5.083, 4.99, 22.336], [2.29, 1.99, 19.383], [10.462, 4.628, 15.955], [10.364, 8.52, 20.2], [8.913, 10.243, 21.846], [5.026, 4.936, 20.197], [10.239, 10.338, 17.873], [6.517, 8.492, 23.863], [4.66, 3.341, 17.81], [10.001, 6.705, 13.141], [1.264, 1.496, 23.861], [5.077, 1.452, 20.071], [3.372, 8.008, 17.129], [2.497, 6.475, 16.017], [3.71, 4.992, 23.805], [8.957, 1.487, 23.805], [1.78, 8.447, 18.353], [1.681, 9.21, 16.018], [8.242, 5.956, 15.747], [2.806, 1.382, 16.382], [6.08, 3.665, 10.817], [6.97, 0.673, 14.597], [1.464, 6.654, 19.729], [6.227, 3.117, 15.132], [4.235, 10.462, 11.621], [8.61, 9.472, 13.422], [4.772, 0.262, 15.691], [0.326, 1.95, 15.242], [8.289, 0.534, 16.675], [4.301, 6.98, 12.702], [6.205, 0.788, 17.193], [3.191, 4.534, 16.833], [4.441, 2.11, 14.542], [5.452, 7.766, 17.343], [1.985, 0.344, 18.071]]}, "structure_after_r2SCAN": {"cell_angstrom": [10.5, 10.5, 29.0], "elements": "Si O O Si Si Si Si O O Si Si O Si O O O O O O Si O O Si O O O O Si O Si O Si O O O O O O Si O O O Si O Si O Si Si O Si O Si Si O O Si O O O O O O O Si O Si O O O O O O O O O Hf Hf Hf O O O Hf O Hf O Hf O Hf Hf Hf O O O Hf O O Hf Hf O O Hf Hf O O O Hf O O Hf O O Hf O O O O O Hf Hf O O Hf O O Hf O O Hf Hf O O O O O O O O O O O Hf O O O O O O O Sr O Dy Dy O O Dy O Dy Sr O Dy O O Dy", "tags": "0001100000110101011101100110010111110111010011111000110111100100101010101212122222122221221121121121212111221112112121221122122221112112112111221111111111111111111", "positions_angstrom": [[0.76, 0.581, 5.831], [4.452, 4.374, 7.996], [8.65, 3.185, 6.72], [2.535, 8.999, 14.426], [10.072, 4.412, 10.436], [4.683, 7.5, 6.53], [5.706, 1.906, 5.923], [0.191, 9.733, 6.537], [2.17, 0.05, 5.178], [8.631, 1.666, 6.13], [6.928, 7.06, 10.755], [6.201, 5.814, 11.416], [9.533, 9.768, 7.68], [2.282, 4.999, 12.626], [4.379, 6.017, 5.917], [0.877, 3.552, 10.872], [1.183, 1.844, 6.756], [3.598, 7.488, 10.594], [10.464, 5.956, 10.629], [7.895, 0.266, 13.128], [5.341, 3.475, 5.658], [5.739, 10.274, 9.38], [8.678, 3.101, 12.792], [3.704, 10.429, 7.433], [3.813, 7.754, 7.886], [6.059, 8.39, 11.194], [2.38, 5.897, 8.845], [9.352, 4.511, 7.323], [2.787, 3.875, 6.02], [2.311, 3.8, 11.587], [4.206, 8.718, 5.54], [10.07, 3.177, 15.26], [10.148, 10.006, 9.159], [8.804, 3.806, 11.294], [8.587, 2.793, 15.87], [6.826, 0.296, 11.844], [7.197, 1.58, 5.38], [8.401, 7.403, 11.292], [3.13, 4.499, 8.968], [7.17, 3.402, 13.279], [8.646, 0.603, 7.373], [9.885, 3.692, 13.685], [1.56, 3.396, 6.967], [2.054, 3.38, 8.512], [2.919, 7.42, 9.195], [2.159, 7.669, 13.594], [9.967, 7.16, 11.572], [3.118, 0.891, 11.002], [1.665, 8.448, 9.032], [7.62, 7.162, 7.679], [9.89, 1.242, 5.137], [4.726, 0.668, 8.463], [5.739, 9.948, 10.992], [2.798, 2.222, 12.0], [8.622, 8.436, 7.676], [0.861, 9.393, 10.048], [7.069, 6.838, 9.153], [3.854, 1.469, 9.623], [4.11, 8.69, 14.946], [9.582, 4.357, 8.92], [0.354, 4.46, 6.688], [0.281, 8.514, 11.267], [4.675, 0.869, 5.203], [4.265, 4.461, 6.372], [1.765, 0.117, 10.643], [3.661, 10.243, 5.808], [3.54, 4.154, 10.51], [8.454, 5.859, 7.094], [3.882, 6.427, 18.359], [5.608, 1.663, 7.54], [8.891, 1.496, 12.701], [6.298, 7.531, 6.792], [0.304, 4.944, 20.123], [6.749, 1.371, 23.697], [6.844, 7.462, 14.365], [5.311, 1.37, 22.171], [8.844, 7.734, 14.422], [10.566, 4.866, 22.167], [6.423, 10.119, 21.884], [9.194, 4.864, 23.635], [3.897, 6.626, 21.692], [10.561, 1.37, 22.168], [2.494, 4.315, 18.809], [5.308, 8.371, 22.177], [3.895, 10.123, 21.689], [7.896, 10.118, 23.269], [9.155, 3.11, 21.684], [4.267, 3.066, 19.435], [7.899, 6.618, 23.269], [7.899, 3.115, 23.267], [2.388, 3.893, 14.883], [4.248, 9.823, 17.696], [3.938, 8.375, 23.649], [1.363, 5.832, 14.424], [7.332, 5.76, 18.047], [9.149, 6.62, 21.684], [5.896, 10.25, 18.89], [9.656, 10.079, 19.682], [1.497, 8.37, 23.696], [8.921, 8.872, 16.126], [2.646, 6.62, 23.274], [0.877, 3.156, 19.507], [6.432, 3.118, 21.876], [10.566, 1.305, 20.037], [10.501, 6.542, 17.977], [0.268, 8.287, 16.986], [1.182, 3.118, 21.876], [6.754, 4.866, 23.697], [2.502, 1.897, 14.575], [0.178, 7.239, 15.33], [2.476, -0.039, 13.764], [2.648, 3.118, 23.27], [7.918, 10.138, 18.766], [10.02, 3.351, 18.103], [1.175, 6.62, 21.883], [5.663, 8.417, 19.901], [1.173, 10.121, 21.883], [9.289, 5.107, 17.466], [2.644, 10.121, 23.273], [9.19, 8.37, 23.639], [5.374, 4.974, 15.506], [6.589, 6.41, 16.01], [3.939, 1.37, 23.645], [3.904, 3.116, 21.688], [5.753, 6.547, 19.147], [6.424, 6.621, 21.885], [1.502, 4.867, 23.696], [10.56, 8.371, 22.169], [5.315, 4.867, 22.172], [2.575, 1.884, 19.262], [10.653, 4.579, 15.884], [10.594, 8.408, 20.022], [9.145, 10.121, 21.682], [5.259, 4.814, 20.036], [10.48, 10.25, 17.756], [6.75, 8.369, 23.699], [4.934, 3.22, 17.602], [10.072, 6.631, 13.087], [1.497, 1.373, 23.698], [5.345, 1.347, 19.908], [3.597, 7.917, 16.989], [2.689, 6.404, 15.879], [3.943, 4.869, 23.641], [9.189, 1.365, 23.642], [2.035, 8.33, 18.243], [1.886, 9.118, 15.944], [8.47, 5.903, 15.718], [3.019, 1.241, 16.306], [6.054, 3.555, 11.113], [7.152, 0.591, 14.552], [1.719, 6.532, 19.601], [6.333, 2.994, 15.347], [4.287, 10.416, 11.595], [8.731, 9.41, 13.297], [4.998, 0.144, 15.575], [0.491, 1.861, 15.256], [8.532, 0.489, 16.61], [4.395, 6.964, 12.719], [6.413, 0.769, 17.078], [3.401, 4.491, 16.731], [4.617, 1.997, 14.466], [5.692, 7.703, 17.226], [2.215, 0.214, 18.002]]}, "notes_on_the_results": {"known_limit": "Where our DFT code holds a lanthanide's 4f shell in the core, it uses pslibrary's PAW files with an added f projector. That projector was set by agreement with VASP, so a repeat in VASP isn't wholly independent. "}, "run_times": ["melt and quench of 2 cells with the learned potential PET-MAD, 64 runs (163 atoms): 3,008 to 5,317 s each on 4 vCPUs (AMD EPYC, Intel Xeon).", "r²SCAN relaxation in our DFT code, 128 runs (163 atoms): 132 to 800 s each on 16 vCPUs (AMD EPYC, Intel Xeon).", "HSE06 single point in our DFT code, 4 runs (163 atoms): 485 to 1,202 s each on 16 vCPUs (AMD EPYC, Intel Xeon)."]}